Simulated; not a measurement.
{"formula": "Na2Cu2ZrS4", "space_group": "C2/m", "property": "point defect", "of": {"defect": "Cu vacancy"}, "method": {"name": "r²SCAN supercell at one k-point, searched from several starting structures in PBEsol, corrected for its size, and set against HSE06's band edges", "program": "VASP 6.6.1, with our DFT code for the band edges and the permittivity, and pydefect 0.10.1 for the correction"}, "notes": ["The remaining notes are on the crystal's structure and ground state.", "r²SCAN puts Cu's and Ag's filled d levels too high, so such a compound's gap is typically 0.6 to 1.1 eV too narrow, and can close."], "caution": "Some of these results are doubtful; see the notes after them.", "values": {"host_band_gap_eV": 0.73, "stable_charges": [0, -1], "further_charges_may_be_stable": true, "transition_levels": [{"charges": "0/-1", "above_valence_band_eV": null, "below_conduction_band_eV": null}], "formation_energy_with_fermi_level_at_valence_band_top_eV": {"0": null, "-1": 0.93}, "formation_energy_with_fermi_level_in_mid_gap_eV": 0.56, "growth_for_these_energies": {"favours_the_defect": "most", "chemical_potentials_from_elements_at_0_K_eV": {"Cu": -0.07}, "in_equilibrium_with": ["solid NaCu₅S₃ from our own calculations", "solid Na₂ZrS₃ from the Materials Project", "solid NaCuZrS₃ from the Materials Project", "solid NaCu₂S₂ from Alexandria"]}, "opposite_growth": {"chemical_potentials_from_elements_at_0_K_eV": {"Cu": 0.0}, "in_equilibrium_with": ["elemental Cu"], "adds_to_formation_energy_eV": 0.08}}, "structure": {"cell": {"a": 13.676, "b": 3.728, "c": 7.068, "beta": 112.45}, "sites": [["Na", "4i", 0.138, 0, 0.5591], ["Cu", "4i", 0.32, 0, 0.0116], ["Zr", "2a", 0, 0, 0], ["S", "4i", 0.2045, 0, 0.2008], ["S", "4i", 0.4891, 0, 0.2469]], "relaxed_in": "r²SCAN", "starting_structure": "a calculated one from the Materials Project"}, "ground_state": {"method": "r²SCAN", "program": "our DFT code", "energy_above_hull_meV_per_atom": 1, "magnetic_order": "none"}, "notes_on_the_results": {"notes": ["Charges from +1 to −1 were calculated, in a supercell of 54 atoms whose images lie 9.5 Å apart. There, at one mean-value k-point, away from Γ, VASP relaxed six defect structures with PBEsol, and then, with r²SCAN, the best at each charge that the defect held. A relaxation stops, often at its first step in the second functional, once it is predicted to gain under 4 meV more in the first or 8 meV in the second, and that gain is counted. One that runs out of steps may have up to 50 meV left. The size correction (after Kumagai and Oba) uses a static permittivity of 12 to 33 by axis, from our DFT code's perturbation theory with r²SCAN. That functional gives this crystal a direct gap of only 0.11 eV, so the permittivity is a rough one, from a coarse k-mesh that avoids the points of high symmetry.", "Aligned by the mean electrostatic potential, HSE06's valence-band top lies 0.56 eV below r²SCAN's, and its conduction-band bottom 0.06 eV above r²SCAN's, whose gap is 0.11 eV with the supercell's settings. Unless it is said below, a deep level stays put while those edges move, so its depth changes by that edge's shift.", "The level (0/−1) isn't settled: at a charge of 0, not every starting structure settled in the search for a distortion that traps its hole. It isn't known whether the defect can turn positive.", "At a charge of −1, its 4 nearest S (at first 2.27 to 2.43 Å away) move by under 0.05 Å on average, and its 2 nearest Cu (at first 2.63 Å away) move about 0.05 Å inwards.", "These further numbers aren't settled. With a calculated band mass of 0.72 free-electron masses, a hydrogen-like model would bind the hole at a charge of 0 by roughly 0.02 eV.", "These numbers aren't settled, and are only for information. With the Fermi level at the valence-band top, the formation energy came out at 0.91 eV or less at a charge of 0. A bound isn't a run's energy, but that of the next charge with a weakly bound carrier added."], "on_the_method": {"known_error": "This sort of defect wasn't checked systematically, but donors' levels deeper than 0.1 eV were 0.4 eV from measured ones on average, and anion vacancies' 0.6 eV; formation energies were 0.5 eV off for Schottky and Frenkel pairs, nearly all in halides, and a like calculation of neutral oxygen vacancies was 0.8 eV off."}}, "run_times": {"this_property": ["Our DFT code, r²SCAN single point (9 atoms, 60 k-points): 8 s on 4 vCPUs (Intel Xeon).", "Our DFT code, HSE06 single point with band energies, 2 runs (9 atoms, 108 k-points): 36 s (bands at 1 k-point) and 93 s (bands at 5 k-points) on 16 vCPUs.", "Our DFT code, HSE06 single point (9 atoms, 108 k-points): 43 s on 16 vCPUs (Intel Xeon).", "Our DFT code, r²SCAN single point with band energies (9 atoms, 108 k-points, bands at 4 k-points): 11 s on 4 vCPUs (Intel Xeon).", "Our DFT code, r²SCAN DFPT permittivity and Born charges with their ground state (9 atoms, 60 k-points): 48 s on 16 vCPUs (AMD EPYC).", "Our DFT code, r²SCAN DFPT Γ-point phonons with their ground state (9 atoms, 60 k-points): 7.0 min on 16 vCPUs (Intel Xeon).", "pydefect, finite-size charge corrections, 5 runs: 2 to 3 s each on 4 vCPUs, summing to 12 s.", "Its runs, timed or not, include those on the perfect crystal, and any on an element, but not those behind its hull of competing phases."]}}